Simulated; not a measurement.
{"formula": "FeIn2SbO7", "space_group": "Imma", "property": "orbital make-up of the electronic states", "method": {"name": "r²SCAN+U (U = 2.5 eV on Fe), with Löwdin's projections of the states", "program": "our DFT code", "known_error": "In our tests on eleven compounds of Cr to Ni, VASP's U, which acts on other orbitals than our DFT code's, gave the d states 1 to 9 points more of the valence edge, in one made the lowest empty state another band's, and moved the d states' centre up by up to 0.4 eV and the anion's p down by up to 0.6 in the five where those were compared, while another choice of orbitals often changes a share by 10 to 60% of itself."}, "notes": ["Our DFT code projects the states on free atoms' orbitals, made orthogonal by Löwdin's method, and our own script averages over energy, so counts and shares are approximate.", "A shell's centre is the mean energy of the middle 80% of its filled states, over all its element's atoms, and its marks are the means around their 10% and 90% points. Its count includes its share of the bonds, so a formally empty shell has one too.", "What a shell has below the lowest energy that is counted, as in the 2s bands of N, O and F, is left out, so its count can be short.", "Energies are from the valence-band top, and states are counted down to −12 eV, or −17 for In 5s and Sb 5s. A shell may have gaps between its marks, so its centre is a mean and needn't be a level. Weight in a distant band can pull a mark far out, and the centre too.", "The U lowers the filled states of the shell that it acts on and raises the empty ones, so these figures depend on its size.", "The shares of the highest filled and the lowest empty state are means over any states that are degenerate with them. Those within 0.3 eV can differ, since a flatter band nearby can outweigh that state.", "The rest of the states lies in shells that aren't named, such as most elements' outer s, or in no orbital, as between the atoms. Most metals' empty p shells aren't projected on, so their neighbours' counts and shares take in part of that weight.", "These states are calculated without spin–orbit coupling, which would split In 5p and Sb 5p.", "The remaining notes are on the crystal's structure and ground state.", "In our tests on oxides, the gap in r²SCAN with a U missed measured ones by 0.5 eV on average, and was about as often too wide as too narrow.", "r²SCAN+U can choose the wrong magnetic order, or give one to a crystal that really has none."], "values": {"filled_shells": {"Fe 3d": {"electrons_per_atom": 5.6, "centre_eV": -5.82, "lower_mark_eV": -7.1, "upper_mark_eV": -2.0}, "In 5s": {"electrons_per_atom": 0.6, "centre_eV": -5.67, "lower_mark_eV": -6.9, "upper_mark_eV": -4.1}, "In 5p": {"electrons_per_atom": 0.7, "centre_eV": -4.05, "lower_mark_eV": -5.8, "upper_mark_eV": -2.3}, "Sb 5s": {"electrons_per_atom": 0.7, "centre_eV": -8.85, "lower_mark_eV": -9.8, "upper_mark_eV": -5.2}, "Sb 5p": {"electrons_per_atom": 1.0, "centre_eV": -5.49, "lower_mark_eV": -7.5, "upper_mark_eV": -3.1}, "O 2p": {"electrons_per_atom": 5.0, "centre_eV": -3.24, "lower_mark_eV": -6.2, "upper_mark_eV": -1.1}}, "shares_within_0.3_eV_of_the_valence_band_top_percent": {"O 2p": 79, "Fe 3d": 16, "In 5p": 1, "the rest": 3}, "shares_within_0.3_eV_of_the_conduction_band_bottom_percent": {"In 5s": 43, "O 2p": 11, "Fe 3d": 7, "Sb 5s": 4, "In 5p": 2, "the rest": 32}, "shares_of_the_highest_filled_state_percent": {"O 2p": 82, "Fe 3d": 14, "In 5p": 1, "the rest": 3}, "shares_of_the_lowest_empty_state_percent": {"In 5s": 46, "O 2p": 7, "Fe 3d": 6, "Sb 5s": 5, "the rest": 36}}, "structure": {"cell": {"a": 7.099, "b": 7.174, "c": 10.047}, "sites": [["Fe", "4c", 0.25, 0.25, 0.25], ["In", "4a", 0, 0, 0], ["In", "4d", 0.25, 0.25, 0.75], ["Sb", "4b", 0, 0, 0.5], ["O", "4e", 0, 0.25, 0.1502], ["O", "4e", 0, 0.25, 0.576], ["O", "4e", 0, 0.25, 0.8678], ["O", "16j", 0.2051, 0.0322, 0.372]], "relaxed_in": "r²SCAN+U (U = 2.5 eV on Fe)", "starting_structure": "a calculated one from the Alexandria database"}, "ground_state": {"method": "r²SCAN+U", "program": "our DFT code", "energy_above_hull_meV_per_atom": 84, "magnetic_order": "antiferromagnetic"}, "run_times": {"this_property": ["Our DFT code, r²SCAN+U single point with density of states (22 atoms, 5×5×5 k-mesh, 11×11×11 k-mesh for the density of states, spin-polarised): 2.4 min on 16 vCPUs (AMD EPYC)."]}}